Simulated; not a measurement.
{"formula": "Bi6O5F8", "space_group": "P1", "property": "spin–orbit splittings at the band edges", "method": {"name": "r²SCAN with spin–orbit coupling", "program": "dft", "known_error": "In our tests on 11 semiconductors with no atom heavier than tellurium, r²SCAN's split-off energies were typically 5% under the measured ones (in Carrier and Wei, arXiv:cond-mat/0403409), while its gaps are usually too narrow, and its spin splittings have had only one test against measurement (Sakano et al., arXiv:1205.3005)."}, "notes": ["The bands, and so the gap, were made self-consistent with spin–orbit coupling, with no atom moved.", "Coordinates of k are in the reciprocal axes of the conventional cell.", "The remaining notes are on the crystal's structure and ground state.", "With spin–orbit coupling a gap in r²SCAN is usually too narrow, so it needn't be nearer the real one than the gap without."], "caution": "The crystal's structure or ground state is in some doubt; see the notes after the results.", "values": {"r²SCAN_gap_without_the_coupling_eV": 3.43, "r²SCAN_gap_with_the_coupling_eV": 2.9, "valence_top_at": "near k = (0.04, 0, 0)", "conduction_bottom_at": "near k = (0.02, 0.5, 0.02)", "valence_spin_splitting_meV": 7, "valence_spin_splitting_coefficient_α_eV_Å": 0.06, "conduction_spin_splitting_meV": 27, "conduction_spin_splitting_coefficient_α_eV_Å": 0.4}, "structure": {"cell": {"a": 3.994, "b": 5.836, "c": 12.158, "alpha": 90.25, "beta": 89.66, "gamma": 89.68}, "sites": [["Bi", "1a", 0, 0, 0], ["Bi", "1a", 0.005, 0.0156, 0.6787], ["Bi", "1a", 0.0687, 0.0178, 0.369], ["Bi", "1a", 0.4905, 0.4674, 0.1795], ["Bi", "1a", 0.4977, 0.4276, 0.8452], ["Bi", "1a", 0.5098, 0.4491, 0.5134], ["O", "1a", 0.4715, 0.2861, 0.3489], ["O", "1a", 0.4935, 0.2109, 0.0037], ["O", "1a", 0.4982, 0.2113, 0.6911], ["O", "1a", 0.9868, 0.2353, 0.5282], ["O", "1a", 0.9977, 0.2175, 0.8424], ["F", "1a", 0.0022, 0.7349, 0.8573], ["F", "1a", 0.4523, 0.9198, 0.4918], ["F", "1a", 0.4841, 0.8064, 0.2755], ["F", "1a", 0.4941, 0.7233, 0.0201], ["F", "1a", 0.5174, 0.703, 0.6895], ["F", "1a", 0.9758, 0.638, 0.4332], ["F", "1a", 0.9923, 0.6485, 0.1603], ["F", "1a", 0.9999, 0.1963, 0.1788]], "relaxed_in": "r²SCAN", "starting_structure": "a calculated one from the Alexandria database"}, "ground_state": {"method": "r²SCAN", "program": "dft", "energy_above_hull_meV_per_atom": 44, "magnetic_order": "none"}, "notes_on_the_results": {"notes": ["Without the coupling, neither edge is a threefold level that lies clear of the other bands, so no split-off energy is given.", "Spins at the valence edge: the band's two branches lie 7.0 meV apart. The edge lies 0.066 Å⁻¹ from Γ, where time reversal makes them meet, and 1.5 meV higher than the band there. Near Γ they part by 2αk, with a linear coefficient α of 0.06 eV Å roughly along [1 0 0], under 0.05 roughly along [1 3 0], and next to nothing at right angles to both. The spins mix Rashba's pattern with Dresselhaus's. Their component along any one axis makes up at most 66% of their squared length, with each direction of k weighted by its splitting squared. Rashba's pattern makes up 45% of the spins' squared length, with the same weights.", "Spins at the conduction edge: the band's two branches lie 27 meV apart. The edge lies 0.034 Å⁻¹ from the zone-boundary point k = (0, 0.5, 0), where time reversal makes them meet, and 6.3 meV lower than the band there. Near that point they part by 2αk, with a linear coefficient α of 0.40 eV Å roughly along [1 0 0], 0.20 roughly along [2 −1 −3], and next to nothing at right angles to both. The spins mix Rashba's pattern with Dresselhaus's. Their component along any one axis makes up at most 86% of their squared length, with each direction of k weighted by its splitting squared. But the spin–orbit field that splits the branches keeps less to one axis than the spins do, since they follow it more fully along some axes than along others. The field's share, which is the largest α² over the sum of α² along α's three principal axes, is 80%, and counts as the overall share. Rashba's pattern makes up 26% of the spins' squared length, with the same weights.", "The remaining notes are on the crystal's structure and ground state.", "Another structure of this formula, one from the Materials Project in space group P2_1/c, lies 10 meV per atom below the crystal.", "Without spin–orbit coupling, a wide gap in r²SCAN of an oxide of Bi is typically within about 10% of the measured edge of absorption."]}, "run_times": {"this_property": ["r²SCAN+SOC single point with band energies (19 atoms, 32 k-points, with a search for the band edges over many further k-points): 75 s on 16 vCPUs (AMD EPYC)."]}}